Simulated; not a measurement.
{"formula": "Nb5Si3", "space_group": "I4/mcm", "property": "relaxed structure and ground state", "method": {"name": "r²SCAN+D4", "program": "dft", "in_general": "The crystal is relaxed with density functional theory in a plane-wave PAW code, using r²SCAN+D4, with spin. That is r²SCAN, a meta-GGA functional, with the D4 correction for dispersion forces. DFT starts from a learned potential's guess (PET-MAD or PET-OMat) where that lies near the starting structure, and from the starting structure too where the guess goes far. A few collinear magnetic orders are tried wherever a moment survives, and the relaxation keeps the starting symmetry unless such an order lowers it. All this is at 0 K, for perfectly ordered crystals, without zero-point energy, spin–orbit coupling or a Hubbard U. D4 adds an attraction between pairs of atoms, whose strength goes by their elements, their numbers of neighbours and their estimated charges, and a term for triples. For many elements the pairs' strength can change abruptly with the number of neighbours, which put steps of up to 40 meV per atom in the energies of their measured crystals as we scaled the cells. Such steps turned up with Be, Na, Mg, K, Ca, Cr, Mn, Fe, Co, Ni, Rb, Sr, Tc, Ru, Pd, In, Sn, Cs, Ba, Eu, Re, Os, Tl and Pb, though seldom with some of them. Smaller ones, of up to about 7 meV per atom, also turned up with some of the other elements, most often Mo and W."}, "structure": {"cell": {"a": 6.574, "c": 11.856}, "sites": [["Nb", "4c", 0, 0, 0], ["Nb", "16l", 0.1664, 0.6664, 0.1488], ["Si", "4a", 0, 0, 0.25], ["Si", "8h", 0.3713, 0.8713, 0]], "relaxed_in": "r²SCAN+D4", "starting_structure": "a measured one from the Crystallography Open Database", "before_relaxation": {"space_group": "I4/mcm", "cell": {"a": 6.57, "c": 11.884}, "sites": [["Nb", "4c", 0, 0, 0], ["Nb", "16l", 0.166, 0.666, 0.15], ["Si", "4a", 0, 0, 0.25], ["Si", "8h", 0.375, 0.875, 0]]}}, "values": {"volume_Å3_per_atom": 16.01, "density_g_per_cm3": 7.11, "formation_energy_eV_per_atom": -0.757, "band_gap_eV": 0.0, "magnetic_order": "none"}, "measured": ["Measured at an unlisted temperature: a = 6.570 Å and c = 11.884 Å (Monatshefte für Chemie 86, 859, 1955; COD 1528784). The relaxed volume is 0.1% smaller. In the measured cell, the relaxed fractional coordinates put every atom within 0.04 Å of its measured place. One Si atom's nearest Si in the measured crystal lies at 2.32 Å, and in the relaxed one those two lie 2.39 Å apart. Either the calculation or the measurement may be at fault, since published coordinates are often much less sure than the cell."], "notes_on_the_results": {"notes": ["Relaxed Nb₅Si₃: space group I4/mcm, 16 atoms in the primitive cell, 16.01 Å³ per atom, 7.11 g/cm³", "Neighbours: Nb1 has 6 Si (4 at 2.58 and 2 at 2.96 Å) and 8 Nb at 3.02 Å. Nb2 has 5 Si (1 at 2.60, 2 at 2.63 and 2 at 2.73 Å) and 11 Nb at 2.86 to 3.53 Å. Si1 has 10 Nb (8 at 2.73 and 2 at 2.96 Å). Si2 has 1 Si at 2.39 Å and 8 Nb (2 at 2.58, 2 at 2.60 and 4 at 2.63 Å).", "Formation energy: −0.757 eV per atom, from bcc Nb (space group Im-3m) and Si (space group Fd-3m).", "Magnetism: no moments. No lower state came from starting with parallel spins.", "Band gap (r²SCAN+D4): none, so it is a metal. The density of states at the Fermi level, averaged over about 0.1 eV, is 0.37 per eV per atom."]}, "run_times": {"this_calculation": ["r²SCAN+D4 single point, 4 runs (16 atoms): from 21 s (147 k-points, light settings) to 57 s (147 k-points, spin-polarised, light settings) on 4 vCPUs (Intel Xeon), summing to 2.4 min.", "r²SCAN+D4 single point (16 atoms, 432 k-points): 11 s on 16 vCPUs (Intel Xeon).", "r²SCAN+D4 relaxation (16 atoms, 144 k-points, 6 steps): 16 s on 16 vCPUs (Intel Xeon).", "r²SCAN+D4 single point with band energies (16 atoms, 200 k-points, bands at 90 k-points): 6 s on 16 vCPUs (AMD EPYC).", "Together these used 18 vCPU-minutes."]}}